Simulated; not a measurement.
{"formula": "VOI2", "space_group": "Immm", "property": "Bader charges", "method": {"name": "r²SCAN+U+rVV10 (U = 1 eV on V), with Bader's analysis of the density", "program": "our DFT code", "known_error": "In our tests on over 100 crystals, our DFT code's and VASP's mean charges of an element differed by 0.01 e in the median, and by about 0.3 e at most, in perchlorates, where our DFT code's match a calculation with all the electrons."}, "notes": ["A Bader charge is not an oxidation state: in a salt it's usually smaller, and in an alloy it also counts how the atoms share the space.", "Our own script averages the atoms' charges, and gives any maximum of the density on a bond between two like atoms of a non-metal or metalloid to those atoms.", "Electrons between the atoms, as in an electride, count as an atom's unless the density has a maximum there.", "The values leave out spin–orbit coupling.", "The remaining notes are on the crystal's structure and ground state.", "r²SCAN+U+rVV10 can choose the wrong magnetic order, or give one to a crystal that really has none.", "A U can give moments to a compound with one d electron that really has none, as it does the metal SrVO₃, and VO₂, whose ions really pair."], "caution": "The crystal's structure or ground state is in some doubt; see the notes after the results.", "values": {"mean_charges_e": {"V": 1.79, "O": -1.09, "I": -0.35}, "mean_basin_volumes_Å3": {"V": 9.5, "O": 14.0, "I": 38.8}}, "structure": {"cell": {"a": 3.616, "b": 3.977, "c": 14.048}, "sites": [["V", "2a", 0, 0, 0], ["O", "2b", 0, 0.5, 0.5], ["I", "4j", 0.5, 0, 0.3615]], "relaxed_in": "r²SCAN+U+rVV10 (U = 1 eV on V)", "starting_structure": "a calculated one from the Open Quantum Materials Database"}, "ground_state": {"method": "r²SCAN+U+rVV10", "program": "our DFT code", "energy_above_hull_meV_per_atom": 90, "magnetic_order": "antiferromagnetic", "kind_of_order_is_decided_in_this_method": false}, "notes_on_the_results": {"notes": ["The remaining notes are on the crystal's structure and ground state.", "The crystal's relaxation began in space group C2/m with 4 atoms in the primitive cell, and ended within 0.03 Å of the higher symmetry of space group Immm.", "The magnetic order is undecided, since the lowest states are too close to rank with confidence.", "The crystal comes out as a metal with its U, which suits insulators: a U favours moments, and an order of charges or orbitals that would open a gap can be missed."]}, "run_times": {"this_property": ["Our DFT code, r²SCAN+U+rVV10 single point with Bader charges (8 atoms, 1,120 k-points, spin-polarised): 90 s on 16 vCPUs (Intel Xeon)."]}}